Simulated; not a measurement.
{"formula": "Ni7Pt4", "space_group": "P-1", "property": "band gap", "method": {"name": "HSE06, without phonons or spin–orbit coupling", "program": "dft", "known_error": "In our tests HSE06 closed several narrow gaps, of up to 0.3 eV, and an optical one of 0.75 eV. A zero can also be false where the real crystal has a lower symmetry."}, "notes": ["The remaining notes are on the crystal's structure and ground state.", "r²SCAN can give a metal moments that are too large, or that the real one lacks, and can choose the wrong order."], "structure": {"cell": {"a": 4.467, "b": 4.56, "c": 6.928, "alpha": 96.35, "beta": 89.9, "gamma": 99.5}, "sites": [["Ni", "1a", 0, 0, 0], ["Ni", "2i", 0.2709, 0.6313, 0.5441], ["Ni", "2i", 0.359, 0.1802, 0.7305], ["Ni", "2i", 0.4525, 0.7364, 0.9121], ["Pt", "2i", 0.0956, 0.5457, 0.1808], ["Pt", "2i", 0.1988, 0.0954, 0.364]], "relaxed_in": "r²SCAN", "starting_structure": "a calculated one from the Alexandria database"}, "values": {"band_gap_eV": 0.0}, "ground_state": {"method": "r²SCAN", "program": "dft", "energy_above_hull_meV_per_atom": 31, "band_gap_eV": 0.0, "band_gap_with_spin_orbit_eV": 0.0, "magnetic_order": "ferromagnetic"}, "notes_on_the_results": {"notes": ["Neither spin has a gap at the Fermi level in HSE06."]}, "run_times": {"this_property": ["HSE06 single point with band energies (11 atoms, 108 k-points, bands at 15 k-points, spin-polarised): 62 min on 16 vCPUs (AMD EPYC).", "HSE06 single point, with its SCF unconverged, 2 runs (11 atoms, 108 k-points, spin-polarised): 4.6 to 4.9 min each on 16 vCPUs (AMD EPYC).", "Together these used 19 vCPU-hours."]}}